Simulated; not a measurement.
{"formula": "Y2Ni4PdAs3", "space_group": "P-4m2", "property": "optical response and colour of a metal", "method": {"name": "r²SCAN", "program": "dft", "known_error": "In our tests on 21 metals, its reflectance near 633 nm missed the measured one by 4 percentage points in the median, but by 19 to 28 in copper, TiN and AuAl₂, and in an earlier test by 38 in VN."}, "notes": ["The spectrum is that of independent particles, without local fields or spin–orbit coupling. The free electrons' damping isn't calculated, but taken as 0.1 eV. The transitions between bands are smeared by 0.1 eV, and their lifetimes, which would smooth peaks and dips, are left out.", "A reflectance is a flat surface's at normal incidence, and the colour is that of its mirror reflection in daylight. They and ε are means over polarisations. The film is free-standing and has that mean ε, and the sunlight is AM1.5G. The sphere is far smaller than the wavelength, and a value for a range is a mean over photon energy.", "The lowest plasmon is taken as the first energy at which ε₁ rises through zero with an ε₂ under 2, or under 5 if that zero is sharp. The strongest peak of energy loss can lie far higher. Over 8 eV ε₁ often grazes zero, so the plasmon can be many eV wide, and another zero could have counted. Its energy hasn't been tested against measurement."], "values": {"unscreened_plasma_energy_of_free_electrons_eV": 3.44, "least_unscreened_plasma_energy_over_polarisations_eV": 2.13, "polarisation_of_plasmon_and_onset": "across c", "lowest_plasmon_eV": 16.53, "interband_onset_eV": null, "reflectance_percent": {"450 nm": 44, "550 nm": 47, "633 nm": 51, "650 nm": 51}, "permittivity_at_633_nm": {"ε1": 0.29, "ε2": 15}, "interband_ε2": {"0.5 eV": 67, "0.75 eV": 36, "1 eV": 31, "1.25 eV": 26, "1.5 eV": 22, "2 eV": 15, "3 eV": 11, "5 eV": 7.7}, "colour_CIELAB": {"L*": 75, "a*": 1, "b*": 3, "C*": 4}, "sunlight_absorbed_by_an_opaque_piece_percent": 45, "daylight_through_a_10_nm_film_percent": 31, "width_of_hyperbolic_range_eV": 0.0, "absorption_of_a_small_sphere_in_water_um2_per_um3": {"400 to 700 nm": 19, "700 to 1350 nm": 6.3}, "mean_interband_ε2_from_800_to_2500_nm": 33}, "structure": {"cell": {"a": 4.023, "c": 9.76}, "sites": [["Y", "2g", 0, 0.5, 0.2469], ["Ni", "1a", 0, 0, 0], ["Ni", "1b", 0.5, 0.5, 0], ["Ni", "2g", 0, 0.5, 0.6383], ["Pd", "1c", 0.5, 0.5, 0.5], ["As", "1d", 0, 0, 0.5], ["As", "2g", 0, 0.5, 0.87]], "relaxed_in": "r²SCAN", "starting_structure": "a calculated one from the Alexandria database"}, "ground_state": {"method": "r²SCAN", "program": "dft", "energy_above_hull_meV_per_atom": 60, "magnetic_order": "none"}, "notes_on_the_results": {"notes": ["The free electrons' plasma energy is 3.44 eV (3.9 across c and 2.1 along c). The plasmon is given for light polarised across c, where the crystal conducts best. That polarisation's ε₁ first rises through zero at 1.62 eV, but with an ε₂ of 16 that is too damped to count as a plasmon. The lowest zero that is sharp, or has little loss, is the plasmon at 16.53 eV.", "Up to 8 eV, the mean ε₂ of the transitions between bands has a local peak of 9.0 at 6.7 eV. For light polarised across c, the ε₂ of the transitions between bands is already over 1 at 0.3 eV, the lowest energy that is looked at, so no onset is given. A clear window, in which it stays under 1 just above the plasmon, is looked for only where the plasmon lies under 5 eV.", "At 633 nm, by axis, ε is 2.8 + 17i across c and −4.7 + 11i along c. Depending on the polarisation, it reflects 49% across c and 55% along c, a contrast of 6 points.", "The absorption of a small sphere of it in water has no strong, clear peak between 0.5 and 5 eV, but rises to 52 μm² per μm³ by 5 eV. The sphere's plasmon needs ε₁ near −3.5 and a small ε₂.", "From 1.63 eV to 2.19 eV, ε₁ is negative for one polarisation and positive for another, and that is the widest of several such stretches. But to count as hyperbolic it has to be larger in size than ε₂ in both, and no such range is 0.05 eV wide. Within that stretch it comes nearest at 1.84 eV, where ε is 3.5 + 16i across c and −7.9 + 13i along c."]}, "run_times": {"this_property": ["r²SCAN single point with independent-particle optics (10 atoms, 384 k-points, 192-point k-mesh for the optics, 164 bands, k·p interpolation between the k-points): 2.4 min on 4 vCPUs (Intel Xeon)."]}}